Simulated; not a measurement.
{"formula": "Cs3ScPu2Te6", "space_group": "C2/m", "property": "effective masses", "method": {"name": "r²SCAN+rVV10 without spin–orbit coupling or phonons, as the bare bands' conductivity masses, averaged over each edge's carriers at 300 K", "program": "The DFT code and BoltzTraP2 26.3.1", "known_error": "We have no test on magnets or on bands as narrow as its electrons', whose masses depend strongly on the functional, and whose real carriers often hop as small polarons."}, "notes": ["A carrier's mass is the harmonic mean over directions.", "The distance to the next band is the least at one k-point, among the states within 0.1 eV of the edge.", "The moments are held in their order, which a real crystal may have lost at 300 K. Another order, even of nearly the same energy, can halve or double a heavy mass.", "Values are capped at 50 mₑ. A heavier mass is only rough, and the interpolation's noise can make it far too light.", "In reality an actinide's 5f bands are much changed by spin–orbit coupling and by correlation, which are left out, so the figures for any edge that is made of them are only a rough guide.", "The remaining notes are on the crystal's structure and ground state.", "A partly filled 5f shell has several states in r²SCAN, and a calculation can end in one that is up to 0.1 eV per atom above the lowest, with another gap and another ranking of the magnetic orders.", "With moments on an open 5f shell, the gap in r²SCAN+rVV10 was typically one to two thirds of HSE06's in our tests, both without spin–orbit coupling, which may narrow them.", "r²SCAN+rVV10 can choose the wrong magnetic order, or give one to a crystal that really has none."], "caution": "Some of these results are doubtful; see the notes after them.", "values": {"electron_mass_mₑ": 20, "electron_masses_by_direction_mₑ": {"along a": 7.1, "normal to the ab plane": "over 50", "along b": "over 50"}, "electron_density_of_states_mass_mₑ": 11, "effective_density_of_conduction_states_at_300_K_per_cm3": 9.6e+20, "distance_to_the_next_conduction_band_of_its_spin_eV": 0.0, "hole_mass_mₑ": 0.72, "hole_masses_by_direction_mₑ": {"along b": 0.34, "at 5° from a": 0.94, "at 5° from the normal to the ab plane": 6.4}, "hole_density_of_states_mass_mₑ": 0.99, "effective_density_of_valence_states_at_300_K_per_cm3": 2.5e+19, "distance_to_the_next_valence_band_of_its_spin_eV": 0.15}, "structure": {"cell": {"a": 7.799, "b": 13.68, "c": 9.18, "beta": 106.79}, "sites": [["Cs", "2a", 0, 0, 0], ["Cs", "4g", 0, 0.3273, 0], ["Sc", "2d", 0, 0.5, 0.5], ["Pu", "4h", 0, 0.1659, 0.5], ["Te", "4i", 0.2461, 0, 0.691], ["Te", "8j", 0.2206, 0.3417, 0.6876]], "relaxed_in": "r²SCAN+rVV10", "starting_structure": "a calculated one from the Alexandria database"}, "ground_state": {"method": "r²SCAN+rVV10", "program": "dft", "energy_above_hull_meV_per_atom": 8, "magnetic_order": "antiferromagnetic"}, "notes_on_the_results": {"notes": ["Electrons: 7.12 mₑ along a, 98 normal to the ab plane and 910 along b, with a harmonic mean of 19.8. Their density-of-states mass, with all bands and valleys, is 11.4 mₑ. At the edge's own wavevector, the next band of its spin lies 0.04 eV higher. Among the states within 0.1 eV of the edge, that vertical distance falls to zero.", "The gap of these bands, 0.66 eV, is well under HSE06's, 1.79, so their edges may be other states than the real ones, or have other shapes.", "The magnetic cell is twice as large as the crystal's primitive cell. That folds the bands, so the next band can be the same one, brought from another wavevector.", "A check of the slopes at some points suggests that the interpolation makes the electrons about 9% too heavy.", "The remaining notes are on the crystal's structure and ground state.", "The ground state's moments on plutonium are the spins alone, without the orbital moments that spin–orbit coupling brings. The real moments on plutonium, and their order, may be quite different, or they may vanish.", "The ground state's band edges weren't searched for again with spin–orbit coupling, so its gap with that may be too wide."]}, "run_times": {"this_property": ["r²SCAN+rVV10 single point with band energies, 6 runs (24 atoms, 48 k-points, spin-polarised): from 3.4 min (bands at 24 k-points) to 25 min (bands at 256 k-points) on 16 vCPUs, summing to 73 min.", "BoltzTraP2, band interpolation and Boltzmann transport (24 atoms, 20 bands, 632 irreducible k-points): 19 s on 4 vCPUs (AMD EPYC).", "Together these used 19 vCPU-hours."]}}